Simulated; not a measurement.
{"material": "amorphous Si₈₂B₁₃Al₅ oxynitride with 56% N", "family": "silicate glasses and oxynitrides", "design": {"base": "Si", "second": "B", "second_percent": 13, "third": "Al", "third_percent": 5, "fourth": null, "fourth_percent": 0, "nitrogen": 56}, "nominal_atomic_percent": {"Al": 2.01, "B": 5.22, "N": 33.53, "O": 26.34, "Si": 32.9}, "method": "One cell of this glass, which learned potentials quenched from the melt and DFT then relaxed. One cell's values scatter about the glass's. Springs kept the hot anions from pairing. So fast a quench leaves more disorder than a real glass has, and the composition may really crystallise or unmix. VASP then calculated the cells in r²SCAN+rVV10 at one k-point, without spin. A cell counts as relaxed if no force is over 0.15 eV/Å. A learned potential proposes how the ions follow a strain or a field, and directions in which it slides are pinned. That can leave one cell's modulus a fifth too high. The moduli are Voigt's averages, an upper bound. Neighbours are counted within 1.32 times the cation's usual distance to its three nearest anions, and their means are over the cations. The mean bond length averages each kind of bond's median. The formation energy is from the elements' crystals and molecules, whose runs had their own cutoff and k-meshes, with no correction. The electrons' responses are plain r²SCAN's. The spectrum is of independent electrons on a finer mesh, with the empty bands raised by HSE06's shift. Tauc's line is fitted where α is 30,000 to 200,000 per cm, and no gap is given where it ends well below the cells' lowest transitions. The index is at 633 nm, from ε∞ in a finite field, with that spectrum's dispersion.", "check_against_measurements": {"summary": "Against measurements on dense films and bulk glasses of oxides and oxynitrides, this method's mean error, and its root-mean-square error in a change, were: density 1% low and 5% (45 cases); Young's modulus 18% low and 21% (29 cases); index 1% high and 3% (34 cases); dielectric constant κ 3% low and 37% (76 cases); Tauc gap 13% low and 23% (31 cases, and 1 with no value). Over amorphous materials of all sorts, they were 1% high and 2% for 50 bond lengths, and 1% high and 13% for 53 coordination numbers. No formation energy or thermal conductivity was compared.", "properties": {"density": {"bar": "met", "least_change_taken_as_resolved": "12%"}, "Young's modulus": {"bar": "missed, with an error in a change of 21% (23% among films), against a bar of 11% and 64% for predicting no change", "least_change_taken_as_resolved": "26%"}, "refractive index": {"bar": "missed, with an error in a change of 4.1% among films, against a bar of 3.5% and 19% for predicting no change", "least_change_taken_as_resolved": "7%"}, "dielectric constant κ": {"bar": "missed, with an error in a change of 37% (45% among films), against a bar of 15% and 90% for predicting no change", "least_change_taken_as_resolved": "57%"}, "Tauc gap": {"bar": "missed, with an error in a change of 23%, against a bar of 9% and 39% for predicting no change", "least_change_taken_as_resolved": "26%"}, "mean bond length": {"bar": "missed, with an error in a change of 2.7% among films, against a bar of 2% and 22% for predicting no change", "least_change_taken_as_resolved": "4%"}, "mean coordination number": {"bar": "missed, with an error in a change of 13% (15% among films), against a bar of 10% and 69% for predicting no change", "least_change_taken_as_resolved": "17%"}}}, "caution": "Some of these results are doubtful; see the notes after them.", "atoms_in_the_cell": {"Al": 2, "B": 5, "N": 33, "O": 25, "Si": 32}, "density_g_per_cm3": 2.675, "youngs_modulus_gpa": 167.143, "mean_coordination": 3.846, "mean_bond_length_angstrom": 1.684, "formation_energy_ev_per_atom": -1.758, "bulk_modulus_gpa": 107.283, "shear_modulus_gpa": 67.378, "failures": [], "structure_from_the_learned_potential": {"cubic_cell_side_angstrom": 10.517, "positions_angstrom": {"Al": [[4.943, 3.992, 7.772], [1.155, 3.122, 3.945]], "B": [[5.463, 9.07, 9.235], [8.228, 2.56, 9.716], [0.493, 10.306, 8.179], [3.198, 6.294, 8.044], [0.908, 5.79, 10.05]], "N": [[1.663, 9.803, 8.867], [2.229, 10.487, 3.06], [0.972, 4.47, 6.91], [3.973, 2.089, 2.57], [3.722, 3.776, 0.772], [6.467, 8.071, 9.356], [2.161, 6.113, 0.272], [5.765, 9.378, 5.398], [1.468, 2.004, 5.448], [8.656, 1.839, 0.4], [0.382, 0.051, 0.992], [5.361, 5.44, 0.021], [6.512, 7.493, 3.521], [6.245, 2.959, 1.293], [0.154, 10.012, 6.723], [3.581, 5.21, 8.651], [7.022, 5.987, 5.365], [1.266, 2.408, 2.281], [7.468, 0.956, 5.233], [9.639, 2.058, 6.548], [6.298, 5.416, 8.024], [5.256, 2.765, 9.153], [10.243, 4.169, 4.503], [5.547, 0.944, 7.082], [4.567, 9.669, 2.901], [10.042, 0.558, 8.918], [8.372, 8.602, 5.592], [6.23, 3.546, 6.329], [2.459, 7.238, 7.426], [7.636, 1.834, 8.626], [8.112, 6.476, 10.173], [5.465, 4.585, 3.447], [10.07, 0.615, 3.936]], "O": [[7.369, 10.039, 3.151], [9.293, 6.77, 4.018], [7.993, 10.248, 7.4], [10.431, 7.16, 6.501], [4.195, 8.632, 8.849], [9.158, 8.256, 8.344], [0.443, 5.925, 2.41], [8.58, 9.458, 0.063], [2.349, 7.787, 2.53], [8.78, 4.636, 6.863], [2.627, 4.043, 4.766], [8.522, 4.37, 1.593], [5.68, 10.42, 9.486], [4.206, 1.004, 4.94], [10.509, 5.003, 0.127], [4.212, 6.376, 4.916], [1.467, 6.301, 4.709], [2.91, 9.388, 0.645], [8.308, 3.91, 9.63], [3.533, 3.167, 7.055], [3.287, 9.756, 6.681], [2.556, 1.386, 0.112], [0.57, 6.311, 8.861], [8.103, 2.171, 3.032], [2.944, 5.399, 2.737]], "Si": [[4.611, 10.441, 6.089], [0.936, 6.2, 7.294], [7.881, 7.237, 4.625], [1.851, 10.428, 10.507], [8.87, 1.093, 7.772], [7.297, 9.868, 5.981], [6.419, 1.984, 6.036], [8.184, 8.158, 9.657], [0.151, 0.943, 5.64], [3.774, 0.66, 3.423], [8.301, 0.759, 3.756], [9.98, 3.784, 6.194], [2.857, 8.888, 7.977], [3.623, 5.291, 10.383], [2.751, 2.432, 1.365], [9.616, 8.553, 6.798], [6.461, 6.286, 9.457], [7.919, 2.853, 1.609], [5.372, 3.637, 0.028], [0.017, 5.771, 3.982], [6.018, 9.114, 3.628], [8.889, 5.056, 0.155], [5.036, 3.438, 2.438], [3.033, 9.194, 2.25], [2.914, 5.617, 4.345], [7.181, 4.937, 6.672], [0.755, 0.744, 2.577], [2.2, 3.341, 6.275], [5.728, 6.008, 4.22], [1.915, 6.351, 1.934], [5.976, 1.311, 8.71], [9.479, 0.331, 0.041]]}}, "structure_relaxed_by_dft": {"cubic_cell_side_angstrom": 10.507, "positions_angstrom": {"Al": [[4.945, 3.983, 7.767], [1.159, 3.122, 3.946]], "B": [[5.449, 9.057, 9.235], [8.197, 2.56, 9.711], [0.49, 10.291, 8.178], [3.22, 6.298, 8.02], [0.9, 5.778, 10.026]], "N": [[1.66, 9.783, 8.861], [2.23, 10.471, 3.044], [0.981, 4.455, 6.913], [3.965, 2.087, 2.561], [3.705, 3.776, 0.757], [6.465, 8.07, 9.36], [2.151, 6.107, 0.257], [5.762, 9.375, 5.386], [1.482, 2.002, 5.437], [8.65, 1.845, 0.399], [0.388, 0.051, 0.988], [5.341, 5.446, 0.016], [6.505, 7.481, 3.513], [6.242, 2.972, 1.311], [0.157, 9.998, 6.722], [3.565, 5.194, 8.623], [7.011, 5.99, 5.372], [1.267, 2.406, 2.284], [7.471, 0.971, 5.241], [9.647, 2.058, 6.543], [6.293, 5.421, 8.026], [5.257, 2.766, 9.158], [10.235, 4.168, 4.499], [5.54, 0.946, 7.076], [4.567, 9.663, 2.895], [10.038, 0.564, 8.909], [8.364, 8.596, 5.581], [6.224, 3.556, 6.325], [2.45, 7.22, 7.405], [7.622, 1.82, 8.624], [8.112, 6.48, 10.177], [5.44, 4.577, 3.48], [10.067, 0.61, 3.937]], "O": [[7.369, 10.028, 3.168], [9.278, 6.767, 4.002], [7.989, 10.234, 7.389], [10.408, 7.137, 6.488], [4.19, 8.598, 8.836], [9.15, 8.249, 8.335], [0.424, 5.937, 2.383], [8.585, 9.447, 0.072], [2.371, 7.764, 2.514], [8.776, 4.638, 6.868], [2.638, 4.041, 4.774], [8.526, 4.378, 1.611], [5.641, 10.411, 9.49], [4.204, 1.0, 4.927], [10.501, 4.953, 0.091], [4.2, 6.404, 4.887], [1.462, 6.297, 4.676], [2.915, 9.37, 0.641], [8.243, 3.915, 9.647], [3.544, 3.145, 7.056], [3.281, 9.751, 6.676], [2.554, 1.387, 0.099], [0.547, 6.317, 8.849], [8.095, 2.164, 3.032], [2.923, 5.366, 2.723]], "Si": [[4.608, 10.43, 6.081], [0.934, 6.186, 7.284], [7.873, 7.233, 4.619], [1.855, 10.412, 10.494], [8.864, 1.094, 7.761], [7.291, 9.864, 5.97], [6.419, 1.993, 6.045], [8.18, 8.155, 9.651], [0.166, 0.938, 5.637], [3.768, 0.66, 3.416], [8.302, 0.761, 3.769], [9.974, 3.785, 6.193], [2.85, 8.864, 7.964], [3.613, 5.284, 10.35], [2.742, 2.434, 1.355], [9.611, 8.541, 6.784], [6.457, 6.289, 9.458], [7.919, 2.86, 1.616], [5.368, 3.638, 0.04], [0.007, 5.764, 3.962], [6.014, 9.104, 3.624], [8.881, 5.049, 0.161], [5.038, 3.426, 2.465], [3.042, 9.18, 2.248], [2.914, 5.61, 4.329], [7.175, 4.94, 6.678], [0.758, 0.743, 2.572], [2.209, 3.327, 6.279], [5.724, 6.013, 4.225], [1.908, 6.335, 1.92], [5.959, 1.307, 8.709], [9.475, 0.335, 0.038]]}}, "notes_on_the_results": {"known_limit": "Over the 6 cells of amorphous Si₈₂B₁₃Al₅ oxynitride with 56% N, 3 of the 31 B atoms have only two neighbours. The learned potential's fast quench often leaves such atoms, so boron's coordination here, and the properties that depend on it, needn't be a real glass's."}, "run_times": ["melt and quench on the learned potential PET-MAD-S 1.6 (with VASP's single points, to correct its pressure), 6 runs (97 to 102 atoms): 5,010 to 5,530 s each on 4 vCPUs (AMD EPYC).", "r²SCAN+rVV10 relaxation in VASP, 6 runs (97 to 102 atoms): 261 to 1,954 s each on 16 vCPUs (AMD EPYC, Intel Xeon).", "r²SCAN response to a field in VASP, 4 runs (97 to 102 atoms): 513 to 1,349 s each on 16 vCPUs (AMD EPYC, Intel Xeon).", "r²SCAN+rVV10 force constants in VASP, 4 runs (97 to 102 atoms): 352 to 692 s each on 16 vCPUs (AMD EPYC, Intel Xeon).", "r²SCAN+rVV10 elastic constants in VASP, 6 runs (97 to 102 atoms): 485 to 932 s each on 16 vCPUs (AMD EPYC, Intel Xeon).", "HSE06 levels in VASP, 4 runs (97 to 102 atoms): 99 to 129 s each on 16 vCPUs (AMD EPYC, Intel Xeon).", "r²SCAN optical spectrum in VASP, 4 runs (97 to 102 atoms): 359 to 532 s each on 16 vCPUs (AMD EPYC, Intel Xeon)."]}